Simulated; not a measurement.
{"formula": "Zn3TeS2", "space_group": "Cc", "property": "lattice thermal conductivity", "of": {"temperature_K": 300}, "method": {"name": "the phonons' Boltzmann equation with three-phonon, four-phonon and isotope scattering, and wave-like tunnelling between branches, on forces from r²SCAN", "program": "The DFT code, phono3py 4.13 and FourPhonon 1.3, with our own scripts for the force constants", "known_error": "In our test of r²SCAN near 300 K on 44 crystals that are bonded in three dimensions, it lay typically 13% above single crystals' measured values and 50% above polycrystals', and one in ten was off by a factor of 2."}, "notes": ["Te and S are ordered here on sites with like surroundings, over which a real sample may mix them at random. The conductivity is the ordered model's. Scattering by disorder is left out, so the disordered alloy's may be several times lower, above all where it mixes unlike masses.", "The conductivity is a mean over directions, for the perfect lattice as it is at 0 K, whether or not that survives to this temperature.", "The force constants were fitted to the forces in 142 randomly displaced supercells, with Born charges found by perturbation theory with r²SCAN.", "The strongest bonds set the cubic forces' share, which says little of a loosely held atom.", "The carriers' medians are weighted by the heat that each mode carries, and that of the free path needn't be the product of the other two. These medians follow whichever modes still carry the heat, so more scattering can raise them.", "Branches are counted from the lowest at each wavevector.", "The phonons' mesh has 810 wavevectors, and a listed mode's share of the heat is that of all its equivalent wavevectors together. The modes nearest Γ also stand for the longer waves that the mesh misses, so their shares, and those of the lowest frequencies, depend on the mesh. The four-phonon rates are sampled at random, so the lifetime and share of a mode that is scattered mostly that way can be far off.", "Tunnelling between branches is in the conductivity, and is left out of the shares of the heat and of the medians.", "The grains' walls are taken to scatter every phonon. The values by axis within one grain have the bulk crystal's tunnelling.", "An element's sites are numbered in the order in which the structure lists them.", "Wavevectors q are in the reciprocal axes of the conventional cell. After ≡ comes the shortest equivalent one.", "The values leave out spin–orbit coupling.", "The remaining notes are on the crystal's structure and ground state.", "The gap in r²SCAN is typically 20 to 30% too narrow, by our tests."], "structure": {"cell": {"a": 6.892, "b": 11.947, "c": 6.883, "beta": 109.35}, "sites": [["Zn", "4a", 0, 0.0813, 0], ["Zn", "4a", 0.0364, 0.2355, 0.5024], ["Zn", "4a", 0.0448, 0.3992, 0.0326], ["Te", "4a", 0.4021, 0.0859, 0.1348], ["S", "4a", 0.4005, 0.2568, 0.6369], ["S", "4a", 0.4021, 0.4171, 0.1359]], "relaxed_in": "r²SCAN", "starting_structure": "a calculated one from the Alexandria database"}, "values": {"conductivity_W_per_m_K": 14, "conductivity_by_axis_W_per_m_K": {"a": 14, "b": 13, "c": 14}, "principal_conductivities_W_per_m_K": [13, 13, 15], "isotopically_pure_conductivity_W_per_m_K": 14, "conductivity_in_100_nm_grains_W_per_m_K": 4.9, "conductivity_by_axis_within_one_100_nm_grain_W_per_m_K": {"a": 5.2, "b": 4.4, "c": 5.0}, "frequency_below_which_heat_is_carried_in_100_nm_grains_cm-1": {"50%": 52, "90%": 122}, "percent_of_heat_by_the_lowest_three_branches_in_100_nm_grains": 72, "lattice_thermal_diffusivity_mm2_per_s": 7.9, "isochoric_heat_capacity_MJ_per_m3_K": 1.72, "heat_carriers": {"median_free_path_nm": 220, "median_speed_km_per_s": 2.3, "median_lifetime_ps": 92, "percent_of_heat_capacity_that_carries_half_the_heat": 0.92}, "frequency_below_which_heat_is_carried_cm-1": {"50%": 43, "90%": 64}, "percent_of_heat_by_frequency_cm-1": {"0 to 20": 11, "20 to 40": 33, "40 to 60": 43, "60 to 80": 6, "80 to 100": 1, "100 to 120": 1, "over 120": 4}, "percent_of_heat_by_branch": {"1": 35, "2": 28, "3": 26, "4": 3, "5": 1, "6": 1, "7 to 36": 7}, "modes_that_carry_the_most_heat": [{"branch": 3, "at": "q = (1/9, 1/5, 0)", "equivalent_wavevectors": 4, "frequency_cm-1": 37, "speed_km_per_s": 4.6, "lifetime_ps": 150, "percent_of_heat": 2.8}, {"branch": 3, "at": "q = (0, 1/5, 1/9)", "equivalent_wavevectors": 4, "frequency_cm-1": 36, "speed_km_per_s": 4.5, "lifetime_ps": 140, "percent_of_heat": 2.5}, {"branch": 3, "at": "q = (0, 1/5, 0)", "equivalent_wavevectors": 2, "frequency_cm-1": 27, "speed_km_per_s": 4.7, "lifetime_ps": 180, "percent_of_heat": 2.2}, {"branch": 3, "at": "q = (1/9, 1/5, −1/9)", "equivalent_wavevectors": 4, "frequency_cm-1": 43, "speed_km_per_s": 4.7, "lifetime_ps": 100, "percent_of_heat": 2.0}, {"branch": 3, "at": "q = (1/9, 0, −1/9)", "equivalent_wavevectors": 2, "frequency_cm-1": 29, "speed_km_per_s": 4.3, "lifetime_ps": 180, "percent_of_heat": 1.8}, {"branch": 3, "at": "q = (1/9, 1/5, 1/9)", "equivalent_wavevectors": 4, "frequency_cm-1": 47, "speed_km_per_s": 4.0, "lifetime_ps": 120, "percent_of_heat": 1.5}, {"branch": 3, "at": "q = (1/9, 0, 0)", "equivalent_wavevectors": 2, "frequency_cm-1": 29, "speed_km_per_s": 5.0, "lifetime_ps": 110, "percent_of_heat": 1.4}, {"branch": 1, "at": "q = (1/9, 1/5, 0)", "equivalent_wavevectors": 4, "frequency_cm-1": 18, "speed_km_per_s": 2.8, "lifetime_ps": 210, "percent_of_heat": 1.4}], "heat_capacity_weighted_anharmonic_linewidth_percent_of_frequency": 1.7, "cubic_forces_at_classical_thermal_displacements_percent_of_harmonic": 21, "four_phonon_percent_of_heat_carrying_phonons_scattering": 17, "tunnelling_percent_of_conductivity": 1}, "ground_state": {"method": "r²SCAN", "program": "dft", "energy_above_hull_meV_per_atom": 42, "magnetic_order": "none"}, "notes_on_the_results": {"notes": ["The direction of the lowest principal value lies along b.", "The conductivity would be 22% higher without four-phonon scattering, and unchanged in the relaxation-time approximation.", "Our own correction for the longest sound waves, which phono3py's mesh samples poorly, gives 12% of the conductivity.", "By the fitted force constants, the lowest optical mode at Γ is 58 cm⁻¹, moving the atoms mostly along a, with 51% of its kinetic energy on Zn (23% on Zn1 and 15% on Zn3) and 40% on Te; and the lowest mode of the waves that double the cell, at the zone-boundary point q = (1, 0, 0) ≡ (0, 1, 0), is 46 cm⁻¹, with 52% of its kinetic energy on Te and 43% on Zn (28% on Zn3 and 14% on Zn1).", "A separate calculation of its harmonic spectrum, by frozen waves, found no imaginary mode at its own wavevectors."]}, "run_times": {"this_property": ["Drawing of randomly displaced supercells: 2 s on 4 vCPUs (Intel Xeon).", "r²SCAN single point, 130 runs: from 9 s (48 atoms, 6 k-points) to 34 s (60 atoms, 12 k-points) on 16 vCPUs (AMD EPYC), summing to 36 min.", "r²SCAN single point, 16 runs (36 atoms): from 21 s to 27 s (both of those: 9 k-points) on 4 vCPUs (AMD EPYC), summing to 6.5 min.", "r²SCAN DFPT permittivity and Born charges with their ground state (12 atoms, 4×4×4 k-mesh, further k-points of its own for the field's response): 1.8 min on 16 vCPUs (AMD EPYC).", "phono3py and FourPhonon, phonon Boltzmann transport with three-phonon scattering and randomly sampled four-phonon processes, after a fit of force constants to given forces (12 atoms, 810 three-phonon q-points): 9.3 min on 16 vCPUs (Intel Xeon).", "Together these used 13 vCPU-hours."]}}